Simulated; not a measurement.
{"formula": "PbCdNiO4", "space_group": "Imma", "property": "effective masses", "method": {"name": "r²SCAN+U without spin–orbit coupling or phonons, as the bare bands' conductivity masses, averaged over each edge's carriers at 300 K", "program": "The DFT code and BoltzTraP2 26.3.1", "known_error": "We have no test on magnets, whose masses depend strongly on the functional and the U."}, "notes": ["A carrier's mass is the harmonic mean over directions.", "The distance to the next band is the least at one k-point, among the states within 0.1 eV of the edge.", "The moments are held in their order, which a real crystal may have lost at 300 K. Another order, even of nearly the same energy, can halve or double a heavy mass.", "Values are capped at 50 mₑ. A heavier mass is only rough, and the interpolation's noise can make it far too light.", "These masses can depend strongly on the U, and with the same U two codes differed by a quarter in one of our tests. Real carriers in such a crystal may hop as small polarons, which are left out.", "The remaining notes are on the crystal's structure and ground state.", "In our tests on oxides of divalent Mn or Ni, the gap in r²SCAN with a U was mostly too narrow, by up to 1.8 eV.", "r²SCAN+U can choose the wrong magnetic order, or give one to a crystal that really has none."], "caution": "Some of these results are doubtful; see the notes after them.", "values": {"electron_mass_mₑ": 0.25, "electron_masses_by_direction_mₑ": {"along c": 0.22, "along a": 0.25, "along b": 0.27}, "electron_density_of_states_mass_mₑ": 0.24, "effective_density_of_conduction_states_at_300_K_per_cm3": 3e+18, "distance_to_the_next_conduction_band_of_its_spin_eV": 2.17, "hole_mass_mₑ": 2.2, "hole_masses_by_direction_mₑ": {"along a": 0.76, "along b": 17, "along c": "over 50"}, "hole_density_of_states_mass_mₑ": 5.5, "effective_density_of_valence_states_at_300_K_per_cm3": 3.2e+20, "distance_to_the_next_valence_band_of_its_spin_eV": 0.27}, "structure": {"cell": {"a": 6.298, "b": 6.618, "c": 8.924}, "sites": [["Pb", "4a", 0, 0, 0], ["Cd", "4e", 0, 0.25, 0.6396], ["Ni", "4c", 0.25, 0.25, 0.25], ["O", "8h", 0, 0.0369, 0.2382], ["O", "8i", 0.2316, 0.25, 0.015]], "relaxed_in": "r²SCAN+U (U = 2.4 eV on Ni)", "starting_structure": "a calculated one from the Alexandria database"}, "ground_state": {"method": "r²SCAN+U", "program": "dft", "energy_above_hull_meV_per_atom": 3, "magnetic_order": "antiferromagnetic"}, "notes_on_the_results": {"notes": ["Holes: 0.76 mₑ along a, 17.0 along b and 740 along c, with a harmonic mean of 2.18. Their density-of-states mass, with all bands and valleys, is 5.50 mₑ. At the edge's own wavevector, the next band of its spin lies 0.42 eV lower. Among the states within 0.1 eV of the edge, that vertical distance falls to about 0.27 eV.", "The gap of these bands, 0.32 eV, is well under HSE06's, 1.23, but HSE06 can overstate the gaps of such compounds, so either may be the nearer.", "The real crystal may be a metal, without these band edges.", "The magnetic cell is twice as large as the crystal's primitive cell. That folds the bands, so the next band can be the same one, brought from another wavevector.", "The remaining notes are on the crystal's structure and ground state.", "The ground state's band edges weren't searched for again with spin–orbit coupling, so its gap with that may be too wide."]}, "run_times": {"this_property": ["r²SCAN+U single point with band energies, 6 runs (28 atoms, 96 k-points, spin-polarised): from 32 s (bands at 36 k-points) to 5.7 min (bands at 320 k-points) on 16 vCPUs (Intel Xeon), summing to 17 min.", "BoltzTraP2, band interpolation and Boltzmann transport (28 atoms, 10 bands, 467 irreducible k-points): 13 s on 4 vCPUs (AMD EPYC).", "Together these used 4.4 vCPU-hours."]}}